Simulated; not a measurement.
{"formula": "YScZr", "space_group": "C2/m", "property": "magnetic ground state among collinear orders", "method": {"name": "r²SCAN", "program": "dft", "known_error": "On metals with no moment on V to Ni or in an f shell in our tests, it told rightly whether a magnet has a net moment or is an antiferromagnet in 4 of 7, gave moments to 7 of 18 that have no magnetic order, and made weak magnets' moments several times too large. Its competing phases and elements may have used any of our builds. Put on one zero, their energies agreed within 0.13 meV per atom in nine of ten, but about one magnetic run in fifty ended in another state."}, "notes": ["The moments are spins alone, and a site's is that within a sphere whose radius is about 0.4 of its atom's shortest bond."], "caution": "Some of these results are doubtful; see the notes after them.", "structure": {"cell": {"a": 11.001, "b": 3.338, "c": 9.643, "beta": 115.05}, "sites": [["Y", "4i", 0.1686, 0, 0.0976], ["Sc", "4i", 0.497, 0, 0.7229], ["Zr", "4i", 0.1688, 0, 0.5745]], "relaxed_in": "r²SCAN", "starting_structure": "a calculated one from the Alexandria database"}, "values": {"magnetic_order": "antiferromagnetic", "kind_of_order_is_decided_in_this_method": true, "net_moment_μB_per_formula_unit": 0.0, "site_moments_μB": {"Y": [0.04, -0.04], "Sc": [0.1, -0.1], "Zr": [0.07, -0.07]}, "list_of_orders": [{"order": "the ground state's order", "energy_meV_per_magnetic_atom": -4.5}, {"order": "no moments", "energy_meV_per_magnetic_atom": 0}]}, "ground_state": {"method": "r²SCAN", "program": "dft", "energy_above_hull_meV_per_atom": 107}, "notes_on_the_results": {"notes": ["By their coarse meshes of k-points, the list's energies can be several meV off.", "Spins are parallel out to 3.15 Å, and opposed in all of the Zr–Zr pairs at 3.20 Å and in all of the Sc–Zr pairs at 3.27 Å. The spins form alternating (111) layers, 1.5 Å apart. Only some starts reach its moments, and DFT often gives such a metal moments that the real one lacks, so this one's may not be real.", "This is the lowest state found from eight collinear starts. The list's distances and energies, per Sc or Zr atom, are from rougher runs with fewer k-points, on the structure relaxed from parallel spins. With the two compared states relaxed and with the full k-points, this state lies 5.4 meV per Sc or Zr atom below the state without moments."]}}